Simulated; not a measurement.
{"formula": "BaCaZnAs2", "space_group": "Cmc2_1", "property": "large polarons", "method": {"name": "r²SCAN+rVV10, by Fröhlich's model and Feynman's solution of it, from the band masses, the Born charges and the vibrations at Γ, with the response to a field in r²SCAN", "program": "dft", "known_error": "In our tests on six simple semiconductors and halides, the electrons' coupling lay within 20% of the value that follows from measurements in five (listed by Devreese, arXiv:cond-mat/0004497) and was half of it in CuCl (whose measured phonon we took from memory), and holes, edges of d or f bands and compounds of Pb, Bi or Po weren't tested."}, "notes": ["Spin–orbit coupling is left out. Where an edge is made of the levels of As, other than s levels, it can change that carrier's mass severalfold, and the other values change with the mass.", "Masses are in electron masses, at the polar phonons' energy from each band edge, and α is the Fröhlich coupling. The model leaves out short-range forces, which can trap a carrier whatever its α.", "Here k is in the reciprocal vectors of the cell that is given."], "caution": "Some of these results are doubtful; see the notes after them.", "values": {"electron_frohlich_coupling": 0.714, "electron_polaron_binding_meV": 17, "electron_polaron_mass_m_e": 0.36, "hole_frohlich_coupling": 0.774, "hole_polaron_binding_meV": 19, "hole_polaron_mass_m_e": 0.48, "mean_longitudinal_polar_phonon_meV": 24}, "structure": {"cell": {"a": 4.327, "b": 17.239, "c": 7.05}, "sites": [["Ba", "4a", 0, 0.2016, 0], ["Ca", "4a", 0, 0.023, 0.2969], ["Zn", "4a", 0, 0.4111, 0.1373], ["As", "4a", 0, 0.1578, 0.5457], ["As", "4a", 0, 0.4442, 0.5086]], "relaxed_in": "r²SCAN+rVV10", "starting_structure": "a guess, made by putting other elements into another crystal's structure, and relaxing or resizing it with learned potentials"}, "ground_state": {"method": "r²SCAN+rVV10", "program": "dft", "energy_above_hull_meV_per_atom": 0, "magnetic_order": "none"}, "notes_on_the_results": {"notes": ["ε∞ is 9.62 and ε₀ is 17.4, and 1/ε∞ − 1/ε₀, as a mean over directions, is 0.0465. The longitudinal polar modes that screen most lie between 15 and 29 meV.", "Electrons, at the zone-boundary point k = (0, 1, 0): the conductivity mass is 0.31, and α uses ⟨√m⟩² = 0.38. Summed over the polar modes, α is 0.71, and with a mean phonon of 23 meV the length √(ħ/2mω) is 20.7 Å. The polaron is bound by 16.8 meV, and its mass is 0.36. With the band's anisotropy, the coupling is taken to add to the polaron's mass as α = 0.87 would in a round band. By direction and band, the masses run from about 0.14 to 0.95 or more, so one mass stands for them only roughly.", "Holes, at Γ: the conductivity mass is 0.38, and α uses ⟨√m⟩² = 0.47, over 2 bands. Summed over the polar modes, α is 0.77, and with a mean phonon of 24 meV the length √(ħ/2mω) is 18.4 Å. The polaron is bound by 18.5 meV, and its mass is 0.48. With the band's anisotropy, the coupling is taken to add to the polaron's mass as α = 1.20 would in a round band. By direction and band, the masses run from about 0.11 to 1.5 or more, so one mass stands for them only roughly.", "With so narrow a calculated gap, ε∞ and a light band's mass can be far off, and the polarons' values with them.", "The remaining notes are on the crystal's structure and ground state.", "At its size, the gap in r²SCAN+rVV10 is typically 20 to 40% too narrow, by our tests, and can be under half the real one."]}, "run_times": {"this_property": ["r²SCAN+rVV10 finite-difference Γ-point phonons with their ground state (10 atoms, 120 k-points): 1.7 min on 16 vCPUs (AMD EPYC).", "r²SCAN DFPT permittivity and Born charges with their ground state (10 atoms, 120 k-points, further k-points of its own for the field's response): 68 s on 16 vCPUs (AMD EPYC).", "r²SCAN+rVV10 single point with band energies, 2 runs (10 atoms, 120 k-points, bands at 56 k-points): 8 to 16 s each on 16 vCPUs.", "Together these used 52 vCPU-minutes."]}}